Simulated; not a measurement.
{"formula": "TmCu2Si2", "space_group": "I4/mmm", "property": "Bader charges", "method": {"name": "r²SCAN, with Bader's analysis of the density", "program": "our DFT code", "known_error": "In our tests on ten compounds of lanthanides with 4f in the core, our DFT code's charge on the lanthanide was 0.03 to 0.08 e higher than VASP's, and no other element's differed by more."}, "notes": ["A Bader charge is not an oxidation state: in a salt it's usually smaller, and in an alloy it also counts how the atoms share the space.", "Our own script averages the atoms' charges, and gives any maximum of the density on a bond between two like atoms of a non-metal or metalloid to those atoms.", "Electrons between the atoms, as in an electride, count as an atom's unless the density has a maximum there.", "The remaining notes are on the crystal's structure and ground state.", "Tm is calculated as trivalent, with its 4f electrons held in the core, so their moment and levels are left out. Its PAW file is pslibrary's, regenerated with an added f projector that was set by agreement with VASP."], "values": {"mean_charges_e": {"Tm": 1.65, "Cu": -0.32, "Si": -0.5}, "mean_basin_volumes_Å3": {"Tm": 14.9, "Cu": 13.7, "Si": 16.9}}, "structure": {"cell": {"a": 3.915, "c": 9.911}, "sites": [["Tm", "2a", 0, 0, 0], ["Cu", "4d", 0, 0.5, 0.25], ["Si", "4e", 0, 0, 0.383]], "relaxed_in": "r²SCAN", "starting_structure": "a calculated one from the Materials Project"}, "ground_state": {"method": "r²SCAN", "program": "our DFT code", "energy_above_hull_meV_per_atom": 0, "magnetic_order_without_4f_moments": "none"}, "run_times": {"this_property": ["Our DFT code, r²SCAN single point with Bader charges (5 atoms, 1,125 k-points): 16 s on 4 vCPUs (AMD EPYC)."]}}